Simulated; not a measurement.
{"formula": "Zr5TaGe4", "space_group": "P4/m", "property": "orbital make-up of the electronic states", "method": {"name": "r²SCAN, with Löwdin's projections of the states", "program": "our DFT code", "known_error": "In our tests on 61 crystals, our DFT code and VASP agreed within 0.05 eV on a centre and 1 point on a share nine times in ten, but another choice of orbitals often changes a share by 10 to 60% of itself, and typically moves a centre by 0.1 eV, or by 0.3 for an early metal's d and 0.7 for a metal's p."}, "notes": ["Our DFT code projects the states on free atoms' orbitals, made orthogonal by Löwdin's method, and our own script averages over energy, so counts and shares are approximate.", "A shell's centre is the mean energy of the middle 80% of its filled states, over all its element's atoms, and its marks are the means around their 10% and 90% points. Its count includes its share of the bonds, so a formally empty shell has one too.", "Energies are from the Fermi level, and states are counted down to −17 eV. A shell may have gaps between its marks, so its centre is a mean and needn't be a level. Weight in a distant band can pull a mark far out, and the centre too.", "Densities of states are of both spins, and are converged to about 5%, except beside narrow peaks and in dips. Those at the Fermi level are averaged over about 0.1 eV, so beside a steep edge they take in its tail.", "The rest of the states lies in shells that aren't named, such as most elements' outer s, or in no orbital, as between the atoms. Most metals' empty p shells aren't projected on, so their neighbours' counts and shares take in part of that weight.", "These states are calculated without spin–orbit coupling, which would split Ta 5d."], "structure": {"cell": {"a": 7.087, "c": 3.769}, "sites": [["Zr", "1a", 0, 0, 0], ["Zr", "4k", 0.1779, 0.3326, 0.5], ["Ta", "1c", 0.5, 0.5, 0], ["Ge", "4j", 0.1303, 0.6281, 0]], "relaxed_in": "r²SCAN", "starting_structure": "a calculated one, made by putting other elements into a structure from the Materials Project or the Crystallography Open Database and relaxing it with the learned potential PET-OMat"}, "values": {"filled_shells": {"Zr 4d": {"electrons_per_atom": 3.1, "centre_eV": -1.86, "lower_mark_eV": -5.8, "upper_mark_eV": -0.3}, "Ta 5d": {"electrons_per_atom": 4.0, "centre_eV": -1.59, "lower_mark_eV": -4.6, "upper_mark_eV": -0.3}, "Ge 4s": {"electrons_per_atom": 1.3, "centre_eV": -9.14, "lower_mark_eV": -10.6, "upper_mark_eV": -6.3}, "Ge 4p": {"electrons_per_atom": 3.0, "centre_eV": -3.09, "lower_mark_eV": -5.6, "upper_mark_eV": -1.4}}, "states_at_the_fermi_level_per_eV_per_atom": 0.6, "mean_states_per_eV_per_atom_in_ranges_from_the_fermi_level": {"−1.5 to 0 eV": 0.82, "−0.3 to 0 eV": 0.82, "0 to 0.3 eV": 0.45, "0 to 1.5 eV": 0.39}, "shares_at_the_fermi_level_percent": {"Zr 4d": 69, "Ta 5d": 15, "Ge 4p": 6, "the rest": 9}, "states_at_the_fermi_level_per_eV_per_atom_of_its_element": {"Zr 4d": 0.82, "Ta 5d": 0.92, "Ge 4s": 0.006, "Ge 4p": 0.091}}, "ground_state": {"method": "r²SCAN", "program": "our DFT code", "energy_above_hull_meV_per_atom": 19, "magnetic_order": "none"}, "notes_on_the_results": {"notes": ["Within 1.5 eV of the Fermi level the density of states, per eV and atom and averaged over about 0.1 eV, is highest (1.07) at −1.20 eV. It stays above half of that from −1.63 to +0.08 eV, which reaches beyond those 1.5 eV. Within 1.5 eV of the Fermi level it is lowest (0.23) at +0.80 eV."]}, "run_times": {"this_property": ["Our DFT code, r²SCAN single point with density of states (10 atoms, 250 k-points, 1,700-point k-mesh for the density of states): 29 s on 16 vCPUs (AMD EPYC)."]}}